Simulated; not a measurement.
{"material": "amorphous SiO₂/largely crystalline HfO₂ with an oxide layer of 50% Ca and 50% La", "family": "dipole layers between amorphous silica and largely crystalline hafnia", "design": {"dopant": "Ca", "codopant": "La", "share": 50}, "added_cations_1e14_per_cm2": {"Ca": 3.63, "La": 3.63}, "method": "Learned potentials made this structure. NEP89 quenched the two films, and PET-MAD relaxed them, and then, with every mass set to 25 u, melted the middle of the stack at 5000 K, held it at 3200 K for 4.5 ps, cooled it to 1400 K in 9 ps and then to 100 K, and relaxed it. r²SCAN at 500 eV (PAW, Γ point, dipole correction) then relaxed it for up to 12 steps, towards 0.12 eV/Å. Atoms tagged 0 stayed where the potentials put them, and those tagged 2 moved as one body. The undoped stacks' and crystalline oxides' values were calculated beforehand in the DFT code, with the same PAW files. A threshold shift is the vacuum step of a blank, which is the same stack with a layer of HfO₂, less this stack's.", "check_against_measurements": "This method missed its check: for six elements, differences between mean shifts were 0.32 V off, where 0.25 was allowed and predicting no change gives 0.44. That supports a large change's direction, and not its size. The other quantities are unchecked. No measured shift was compared for Ca.", "limits": "There is no silicon channel, gate metal or fixed charge, and the layer was put at the interface by hand. The potentials have no explicit long-range electrostatics. PET-MAD's energies favour large dipoles more than r²SCAN's do, so it probably exaggerates differences between layers. The slab's free faces can set its gap. The melt's height is fixed by an assumed volume for each oxide, which the added thickness mostly repeats.", "note": "This is one small glass. Its step scatters from glass to glass by 0.6 to 1.2 V, depending on the layer, so only the mean of many is a prediction. A state's shares are as the DFT code divides it among the atoms, and another division would give other shares.", "zero_of_the_shifts": "The blank only adds HfO₂ to HfO₂, which should shift nothing, yet its vacuum step lies 0.26 ± 0.05 V from that of the stack with no layer, for an unknown cause. So the zero of these shifts is unsure by about that much, and those from the blank were mostly more negative than the measured ones.", "threshold_shift_of_all_cells_V": {"mean": -0.722, "standard_error": 0.076, "cells": 127, "mean_from_the_stack_with_no_layer": -0.454}, "r2SCAN": {"vacuum_step_hafnia_less_silica_eV": -0.286, "slab_gap_eV": 4.189, "highest_filled_state_shares": {"O": 0.95, "Si": 0.0, "Hf": 0.05, "La": 0.0, "Ca": 0.0}, "lowest_empty_state_shares": {"O": 0.57, "Si": 0.11, "Hf": 0.04, "La": 0.2, "Ca": 0.09}, "threshold_shift_V": -0.488, "largest_force_left_eV_per_angstrom": 0.229, "dopants": {"Ca": {"effective_coordination_number": 5.48, "oxygen_bond_angstrom": 2.357, "share_of_its_oxygens_on_Si": 0.45, "share_of_its_oxygens_on_Hf": 0.64}, "La": {"effective_coordination_number": 5.29, "oxygen_bond_angstrom": 2.432, "share_of_its_oxygens_on_Si": 0.61, "share_of_its_oxygens_on_Hf": 0.33}}, "Si_O_Si_bridges": 41, "oxygens_on_one_Si": 14, "O_O_bonds": 0}, "structure_from_the_learned_potentials": {"cell_angstrom": [10.5, 10.5, 29.0], "elements": "O O O O O O Si O O O O Si O Si O O O O O O Si Si O O O Si O O Si Si O O Si O O O Si Si O O O Si O Si O Si O O O O O Si Si Si O O Si Si O Si O Si O Si O O O Si O O O Si O O O Hf O O O Hf Hf Hf O O O Hf Hf O O O O O O O O O O O Hf O O Hf O Hf O Hf O O Hf Hf O O Hf O O Hf Hf Hf O O O O O Hf Hf Hf O O O O O O Hf O O O Hf Hf O O Hf Hf O O O O La O O O Ca Ca O O La Ca O Ca O La La O", "tags": "100011010110110101000100011010111101001101001011100110001101101100100010121122221211212212122221111112212112212121122112222121111212211211122212111111111111111111", "positions_angstrom": [[8.67, 3.933, 11.707], [0.661, 9.747, 8.178], [6.392, 0.08, 5.913], [7.056, 6.276, 7.803], [8.988, 0.731, 11.74], [6.77, 4.337, 9.824], [3.548, 4.322, 8.425], [5.298, 10.373, 14.293], [1.014, 5.761, 5.555], [3.871, 6.933, 11.583], [7.346, 8.091, 13.244], [2.032, 4.522, 5.854], [0.953, 2.252, 14.859], [6.152, 8.839, 9.776], [0.21, 8.219, 6.06], [8.95, 1.819, 9.398], [8.786, 9.761, 6.903], [3.399, 5.617, 9.463], [6.623, 9.384, 8.327], [3.448, 2.837, 9.072], [7.683, 5.137, 8.734], [4.251, 9.844, 17.655], [4.848, 4.446, 7.456], [6.923, 8.059, 5.978], [3.56, 4.6, 5.202], [10.287, 6.214, 9.564], [6.736, 5.673, 12.117], [0.083, 6.417, 7.966], [1.751, 9.792, 9.37], [8.781, 2.547, 7.927], [2.44, 8.337, 9.726], [0.411, 4.912, 10.412], [4.048, 9.475, 14.705], [5.742, 9.541, 18.245], [0.452, 0.403, 5.8], [0.316, 2.459, 11.219], [10.4, 6.648, 6.356], [6.131, 1.59, 6.48], [4.973, 7.819, 9.314], [9.93, 8.914, 12.814], [1.228, 3.154, 5.405], [10.28, 3.933, 11.644], [7.602, 1.926, 7.04], [0.953, 1.858, 6.366], [0.172, 7.46, 10.556], [5.069, 4.354, 5.849], [8.715, 5.937, 9.684], [4.031, 0.808, 17.041], [8.44, 10.298, 14.332], [2.431, 1.623, 6.976], [10.278, 2.245, 7.42], [9.957, 1.208, 10.565], [8.716, 8.765, 14.018], [3.51, 1.493, 8.168], [5.62, 2.829, 5.528], [5.017, 1.381, 7.634], [7.58, 7.083, 11.946], [7.06, 4.139, 11.447], [8.871, 6.285, 5.87], [3.679, 7.233, 10.047], [0.734, 0.114, 10.423], [7.275, 6.494, 6.211], [7.267, 7.896, 10.603], [10.477, 7.502, 12.202], [2.263, 4.556, 7.466], [8.531, 4.134, 7.795], [5.814, 10.026, 10.78], [10.399, 9.663, 6.732], [6.222, 5.468, 5.456], [3.064, 0.186, 8.977], [1.162, 6.973, 13.099], [7.186, 9.444, 6.792], [3.321, 4.592, 13.519], [3.98, 10.252, 23.786], [2.05, 6.943, 17.929], [9.222, 7.951, 19.572], [9.216, 2.606, 21.784], [7.476, 7.812, 23.74], [7.482, 10.255, 23.788], [5.727, 3.853, 23.368], [5.839, 2.725, 19.588], [7.479, 1.195, 22.263], [9.33, 7.694, 15.047], [7.467, 1.366, 20.196], [3.978, 2.559, 23.735], [2.205, 1.163, 16.066], [3.982, 6.439, 22.262], [9.229, 0.075, 21.974], [9.415, 6.687, 18.034], [3.977, 5.002, 23.794], [7.494, 9.143, 19.987], [2.222, 2.599, 21.783], [0.482, 4.999, 23.798], [9.224, 7.853, 21.782], [5.731, 0.076, 21.971], [7.457, 3.907, 19.757], [3.281, 9.403, 18.879], [6.397, 1.695, 17.955], [2.073, 2.694, 19.633], [7.469, 6.673, 20.059], [1.089, 9.958, 16.672], [5.732, 9.104, 23.36], [5.725, 2.603, 21.78], [3.903, 5.672, 17.92], [7.477, 5.004, 23.798], [0.241, 0.139, 18.382], [5.155, 4.078, 18.186], [0.472, 2.557, 23.738], [9.226, 3.854, 23.372], [5.891, 7.868, 19.647], [5.731, 5.324, 21.978], [2.425, 4.397, 18.558], [7.479, 6.442, 22.268], [5.604, 6.801, 17.986], [3.959, 6.812, 20.034], [2.233, 9.101, 23.361], [0.483, 6.436, 22.266], [7.532, 0.127, 18.598], [1.559, 1.728, 17.917], [2.238, 7.848, 21.776], [7.472, 2.561, 23.741], [3.986, 7.81, 23.734], [9.231, 5.327, 21.986], [0.428, 5.319, 18.322], [3.979, 1.19, 22.26], [1.983, 4.079, 14.877], [0.501, 6.618, 20.098], [9.084, 9.395, 18.064], [0.478, 1.372, 20.15], [0.488, 7.807, 23.732], [6.285, 2.968, 12.159], [2.231, 5.321, 21.976], [9.23, 9.106, 23.366], [0.513, 9.141, 19.715], [0.381, 3.948, 19.891], [0.48, 10.248, 23.791], [9.176, 2.901, 19.569], [2.152, 7.942, 19.69], [3.949, 1.914, 20.046], [2.227, 0.073, 21.972], [0.478, 1.189, 22.265], [2.228, 3.853, 23.368], [3.499, 5.713, 15.968], [5.732, 7.852, 21.776], [3.803, 7.993, 14.114], [7.0, 5.038, 15.474], [6.696, 0.586, 12.546], [3.251, 2.916, 15.794], [0.431, 4.324, 13.064], [9.156, 1.384, 18.201], [7.41, 5.348, 18.005], [10.478, 0.673, 13.501], [0.759, 5.321, 15.993], [9.103, 6.559, 12.324], [9.094, 5.37, 14.93], [2.335, 5.41, 11.809], [3.982, 8.911, 16.33], [5.355, 2.654, 16.326], [9.396, 4.092, 17.835], [4.985, 6.048, 14.14], [1.685, 7.741, 15.636], [2.624, 10.29, 14.539]]}, "structure_after_r2SCAN": {"cell_angstrom": [10.5, 10.5, 29.0], "elements": "O O O O O O Si O O O O Si O Si O O O O O O Si Si O O O Si O O Si Si O O Si O O O Si Si O O O Si O Si O Si O O O O O Si Si Si O O Si Si O Si O Si O Si O O O Si O O O Si O O O Hf O O O Hf Hf Hf O O O Hf Hf O O O O O O O O O O O Hf O O Hf O Hf O Hf O O Hf Hf O O Hf O O Hf Hf Hf O O O O O Hf Hf Hf O O O O O O Hf O O O Hf Hf O O Hf Hf O O O O La O O O Ca Ca O O La Ca O Ca O La La O", "tags": "100011010110110101000100011010111101001101001011100110001101101100100010121122221211212212122221111112212112212121122112222121111212211211122212111111111111111111", "positions_angstrom": [[8.599, 3.924, 11.602], [0.661, 9.747, 8.178], [6.392, 0.08, 5.913], [7.056, 6.276, 7.803], [8.861, 0.643, 11.689], [6.723, 4.328, 9.765], [3.548, 4.322, 8.425], [4.752, 10.816, 14.092], [1.014, 5.761, 5.555], [3.797, 6.982, 11.539], [7.088, 8.096, 13.107], [2.032, 4.522, 5.854], [0.256, 2.876, 14.714], [6.082, 8.819, 9.734], [0.21, 8.219, 6.06], [8.918, 1.779, 9.367], [8.786, 9.761, 6.903], [3.39, 5.623, 9.444], [6.623, 9.384, 8.327], [3.448, 2.837, 9.072], [7.683, 5.137, 8.734], [3.482, 10.375, 17.336], [4.848, 4.446, 7.456], [6.923, 8.059, 5.978], [3.56, 4.6, 5.202], [10.263, 6.169, 9.538], [6.602, 5.646, 12.04], [0.083, 6.417, 7.966], [1.733, 9.806, 9.376], [8.781, 2.547, 7.927], [2.389, 8.33, 9.677], [0.346, 4.751, 10.151], [3.371, 10.055, 14.4], [4.96, 10.062, 17.933], [0.452, 0.403, 5.8], [0.223, 2.381, 11.194], [10.4, 6.648, 6.356], [6.131, 1.59, 6.48], [4.913, 7.804, 9.222], [9.811, 8.852, 12.895], [1.228, 3.154, 5.405], [10.202, 3.886, 11.454], [7.602, 1.926, 7.04], [0.953, 1.858, 6.366], [0.211, 7.307, 10.638], [5.069, 4.354, 5.849], [8.684, 5.969, 9.676], [3.33, 1.346, 16.758], [8.093, 10.286, 14.204], [2.431, 1.623, 6.976], [10.278, 2.245, 7.42], [9.874, 1.119, 10.564], [8.42, 8.754, 13.939], [3.51, 1.493, 8.168], [5.62, 2.829, 5.528], [5.017, 1.381, 7.634], [7.432, 7.048, 11.874], [6.982, 4.139, 11.393], [8.871, 6.285, 5.87], [3.63, 7.265, 9.99], [0.685, 0.062, 10.418], [7.275, 6.494, 6.211], [7.18, 7.854, 10.515], [10.341, 7.42, 12.259], [2.263, 4.556, 7.466], [8.531, 4.134, 7.795], [5.659, 9.97, 10.734], [10.399, 9.663, 6.732], [6.222, 5.468, 5.456], [3.064, 0.186, 8.977], [1.015, 6.878, 13.183], [7.186, 9.444, 6.792], [3.182, 4.884, 13.473], [3.165, 10.78, 23.452], [1.27, 7.445, 17.656], [8.43, 8.488, 19.254], [8.402, 3.133, 21.451], [6.662, 8.34, 23.407], [6.668, 10.782, 23.455], [4.913, 4.381, 23.035], [5.043, 3.219, 19.232], [6.664, 1.722, 21.93], [8.923, 7.687, 15.006], [6.676, 1.864, 19.846], [3.163, 3.087, 23.402], [1.549, 1.791, 15.832], [3.168, 6.967, 21.929], [8.415, 0.603, 21.641], [8.612, 7.142, 17.822], [3.162, 5.53, 23.46], [6.711, 9.679, 19.646], [1.408, 3.127, 21.449], [-0.332, 5.527, 23.464], [8.41, 8.381, 21.449], [4.917, 0.604, 21.637], [6.693, 4.389, 19.429], [2.484, 9.922, 18.53], [5.644, 2.252, 17.579], [1.286, 3.205, 19.337], [6.647, 7.208, 19.752], [0.23, 10.615, 16.162], [4.917, 9.632, 23.027], [4.91, 3.13, 21.446], [3.135, 6.209, 17.675], [6.663, 5.532, 23.464], [-0.565, 0.655, 17.957], [4.395, 4.642, 17.927], [-0.342, 3.085, 23.405], [8.412, 4.382, 23.039], [5.099, 8.419, 19.332], [4.916, 5.851, 21.645], [1.686, 4.937, 18.382], [6.665, 6.97, 21.934], [4.821, 7.355, 17.664], [3.169, 7.339, 19.7], [1.418, 9.629, 23.027], [-0.332, 6.964, 21.932], [6.737, 0.648, 18.227], [0.818, 2.21, 17.66], [1.424, 8.376, 21.442], [6.657, 3.088, 23.407], [3.172, 8.338, 23.4], [8.416, 5.855, 21.652], [-0.314, 5.843, 18.038], [3.164, 1.718, 21.927], [1.481, 4.69, 14.619], [-0.267, 7.166, 19.798], [8.277, 9.895, 17.704], [-0.378, 1.897, 19.81], [-0.327, 8.335, 23.399], [6.215, 2.963, 12.098], [1.416, 5.849, 21.642], [8.416, 9.633, 23.032], [-0.273, 9.677, 19.308], [-0.453, 4.46, 19.538], [-0.334, 10.776, 23.458], [8.383, 3.362, 19.251], [1.355, 8.489, 19.384], [3.154, 2.409, 19.723], [1.413, 0.601, 21.638], [-0.336, 1.717, 21.932], [1.414, 4.38, 23.035], [2.785, 6.337, 15.685], [4.917, 8.379, 21.442], [3.148, 8.609, 13.738], [6.23, 5.277, 15.379], [6.446, 0.622, 12.5], [2.563, 3.539, 15.728], [0.461, 4.468, 12.713], [8.368, 1.91, 17.805], [6.584, 5.886, 17.785], [10.161, 0.782, 13.615], [0.162, 5.71, 15.874], [8.938, 6.56, 12.287], [8.451, 5.228, 15.106], [2.279, 5.332, 11.592], [3.212, 9.452, 16.007], [4.74, 3.374, 15.907], [8.626, 4.595, 17.379], [4.472, 6.671, 13.943], [1.033, 8.117, 15.365], [2.032, 11.0, 14.21]]}, "run_times": ["melt and quench of 2 cells with the learned potential PET-MAD, 64 runs (162 atoms): 2,109 to 5,651 s each on 4 vCPUs (AMD EPYC, Intel Xeon).", "r²SCAN relaxation, 128 runs (162 atoms): 99 to 1,797 s each on 16 vCPUs (AMD EPYC, Intel Xeon).", "HSE06 single point, 4 runs (162 atoms): 420 to 709 s each on 16 vCPUs (AMD EPYC)."]}